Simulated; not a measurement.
{"compound": "Zr(C4H9Se)2(C5H5)2", "formula": "C18H28Se2Zr", "g_per_mol": 493.6, "ligands_with_charges_guessed_from_their_bond_lengths": {"C4H9Se": "CC(C)(C)[Se-], bound by 1 Se", "C5H5": "c1cc[cH-]c1, bound by 5 C"}, "crystal": "The start is a measured structure (at 120 K, Hector et al., 2008, doi:10.1021/cm800802g; COD 4001229). As it's used here, it's in P4_12_12 and is made of molecules, with 4 C18H28Se2Zr in a primitive cell.", "method": "Plane-wave PAW DFT in VASP 6.6.1, at 520 eV, without spin–orbit coupling. rev-vdW-DF2 relaxed the crystal, with its cell and in its starting symmetry unless a mode at Γ proved clearly unstable, and the free molecule. r²SCAN-D4, r²SCAN+rVV10 and, in all but the dearest crystals, PBE0-D4 are single points on those structures. The compound is taken to stay this crystal and to evaporate whole: melting, other crystal forms, the loss of a ligand and decomposition weren't calculated, so a value doesn't show that it can be sublimed. Each molecule is in a cube that keeps it over 9 Å from its images, with a dipole correction. The crystal's k-mesh is 2×2×1 for its energies, in a primitive cell of 10.0×10.0×19.3 Å, and repeats over at least 10.5 Å for its relaxation. PBE0's exact exchange is cut off at 7 Å in both phases. No larger or smaller molecule was tried in the vapour. Every method shares rev-vdW-DF2's harmonic vibrations. The crystal has no thermal expansion or disorder, which overstates the entropy of sublimation and the pressure. The gas is ideal, with one conformer and any mirror image. Above its melting point the real pressure is the liquid's, which is lower. The vibrations come from finite differences, of 0.015 Å in the gas and 0.015 Å in the crystal, in a cell of 392 atoms at one k-point, with Phonopy and no dipole–dipole correction. Imaginary modes count as real, and none as under 8 cm⁻¹. By our own approximation, each group that can turn has a weak further spring, so that its entropy tends to a free rotor's and doesn't grow without limit.", "known_errors": ["In a check against measurements, rev-vdW-DF2 met our marks for enthalpies and temperatures, but missed our mark for changes between like compounds. They're mostly halides, carbonyls, cyclopentadienyls and β-diketonates, with no amide or alkoxide. Some vibrations, single points and gases' shapes were redone after its first scores.", "On 69 measured crystals the enthalpy's mean error was 13% in rev-vdW-DF2, 13% in r²SCAN-D4, 19% in r²SCAN+rVV10 and 11% in PBE0-D4, with biases of +8%, +3%, +17% and +3%. Part of that is the measurements', as two of one compound differ by 13% on average, in the 39 that have several. In rev-vdW-DF2 the change between 92 like pairs was off by 14 kJ/mol (81% of its mean size), with the right sign in 40 of the 53 changes of 10 kJ/mol or more.", "On 29, the kelvins at which a measured pressure is reached were off by 8%, 12%, 8% and 12%, in that order of methods, and the pressures by a mean 1.0, 1.6, 1.0 and 1.7 powers of ten. For the 16 metal-organics, hypothetical packings included, log10 of the calculated pressure over the measured one averaged +1.2, +1.9, +0.1 and +2.4, and 9 M(acac)3's entropies of sublimation were 12 to 20% too high, which r²SCAN+rVV10's high enthalpies offset.", "Hypothetical packings were off by 24% in 25 enthalpies and 15% in 6 temperatures, in rev-vdW-DF2. The worst temperature, ZrBr4's, was off by -44%.", "A second DFT program, our DFT code, repeated 44 early crystals' static energies on the same structures. It differed by a mean 1.5% in r²SCAN+rVV10, but was always lower in rev-vdW-DF2: by 4 to 7% for compounds with carbon, and by up to 18% for halides.", "In small crystals, 680 eV (six tested) or finer grids (five) moved the static energies by 0.6% at most. Another 3 Å on the least vacuum and the mesh's least repeat (eleven) moved them by up to 0.3%, or 2% in SbI3. A larger cell for the vibrations moved six crystals' entropies by up to 1.6%, and their lowest optical modes by up to 7%, but in 39 whose first cell had forces of over 0.04 eV/Å it moved the entropy by up to 6%, and in 17 of those a low mode by 10 to 58%. ", "For a random 30 early molecules of over 35 atoms, a longer search of the gas's shapes, from another seed, gained at most 0.6 kJ/mol (0.3% of the static energy). "], "spin": {"net_unpaired_electrons": "0", "about": "No other spin of the crystal's own molecule was calculated."}, "sublimation": [{"change": "Zr(C4H9Se)2(C5H5)2, crystal → Zr(C4H9Se)2(C5H5)2, gas", "static_energy_kJ_per_mol": {"rev-vdW-DF2": 141.9, "r²SCAN-D4": 122.3, "r²SCAN+rVV10": 143.6, "PBE0-D4": 123.8, "range": "21.3 kJ/mol, 16% of their mean size"}, "enthalpy_at_298_K_kJ_per_mol": {"rev-vdW-DF2": 136.4, "r²SCAN-D4": 116.7, "r²SCAN+rVV10": 138.0, "PBE0-D4": 118.2, "range": "21.3 kJ/mol, 17% of their mean size"}, "entropy_at_298_K_and_1_bar_J_per_mol_K": 240, "zero_point_change_kJ_per_mol": -4.5}], "vapour_pressure_over_the_crystal": {"°C": [25, 150, 200, 250], "log10_Pa": {"r²SCAN-D4": [-2.9, 3.1, 4.6, 5.8], "r²SCAN+rVV10": [-6.7, 0.4, 2.2, 3.6], "PBE0-D4": [-3.2, 2.9, 4.4, 5.6]}, "K_at_which_it_is_133_Pa_(1_Torr)": {"rev-vdW-DF2": 465, "r²SCAN-D4": 397, "r²SCAN+rVV10": 470, "PBE0-D4": 402, "range": "73 K, 17% of their mean size"}}, "parts_of_the_first_static_energy_kJ_per_mol": {"parting_the_rigid_molecules_in_rev-vdW-DF2": 152.3, "their_relaxing_in_the_gas_in_rev-vdW-DF2": -10.4, "the_D4_term_of_r²SCAN-D4": 76.2, "the_D4_term_of_PBE0-D4": 122.2}, "in_rev-vdW-DF2": {"mean_bonds_Å": {"measured": {"Zr–Se": 2.641, "Zr–C": 2.514}, "relaxed_crystal": {"Zr–Se": 2.66, "Zr–C": 2.528}, "gas": {"Zr–Se": 2.644, "Zr–C": 2.531}}, "crystal": {"density_g_per_cm3": 1.7, "short_contacts_between_molecules_Å": {"C···H": 2.69, "Se···H": 2.8, "C···C": 3.46}, "lowest_optical_modes_at_Γ_cm-1": "15 16 30 31 32 32 35 36 36 39 44 44", "space_group": "P4_12_12", "hall_symbol": "P 4abw 2nw", "cell_Å_and_degrees": [10.004, 10.004, 19.27, 90.0, 90.0, 90.0], "fractional_sites": "Zr 0.7481 0.7481 0.0000; Se 0.9145 0.8084 0.1030; C 0.1558 0.9065 0.0375; C 0.1745 0.8224 0.1603; C 0.1607 0.6590 0.0635; C 0.1161 0.7965 0.0883; C 0.5324 0.8793 0.0060; C 0.5001 0.7410 0.0084; C 0.6023 0.9125 0.0678; C 0.5479 0.6888 0.0727; C 0.6107 0.7946 0.1091; H 0.2655 0.9063 0.0306; H 0.1265 0.0059 0.0569; H 0.1077 0.8919 0.9866; H 0.2850 0.8244 0.1569; H 0.1459 0.7427 0.1969; H 0.1413 0.9188 0.1819; H 0.2709 0.6545 0.0656; H 0.1313 0.6383 0.0097; H 0.1221 0.5793 0.0976; H 0.5084 0.9470 0.9637; H 0.4454 0.6856 0.9688; H 0.6410 0.0106 0.0821; H 0.5390 0.5861 0.0910; H 0.6569 0.7865 0.1599"}, "gas": {"Zr(C4H9Se)2(C5H5)2": {"search": "The learned potential OrbMol-v2 relaxed 32 shaken starts, with any groups turned, and no other isomer tried. DFT relaxed the shape that it has in the crystal's start, and the potential's lowest. The second ended lower, by 2.4 kJ/mol.", "ligand_atoms_at_bonding_distance": "Zr has 10 C and 2 Se", "dipole_D": 1.76, "symmetry_within_0.3_Å": {"symmetry_number": 1, "is_chiral": true}, "lowest_modes_cm-1": "24 45 52 64 69 78 82 90 99 108 115 122", "structure_Å": "Zr -0.879 0.510 0.291; Se 0.811 -0.841 1.820; Se 0.180 0.216 -2.106; C 1.819 -2.786 -0.119; C 2.334 -3.167 2.308; C 0.053 -3.690 1.424; C 2.873 1.096 -1.151; C 2.723 -0.257 -3.252; C 2.007 2.146 -3.271; C 1.258 -2.765 1.298; C 2.086 0.870 -2.437; C 0.065 2.860 0.171; C -1.343 2.967 0.344; C 0.609 2.292 1.348; C -1.661 2.492 1.646; C -0.461 2.059 2.262; C -2.467 -1.406 0.779; C -3.169 -0.194 1.014; C -2.184 -1.485 -0.608; C -3.346 0.463 -0.237; C -2.735 -0.331 -1.237; H 2.087 -3.824 -0.395; H 2.730 -2.172 -0.193; H 1.096 -2.405 -0.855; H 2.681 -4.193 2.084; H 1.945 -3.153 3.337; H 3.202 -2.493 2.258; H 0.385 -4.737 1.292; H -0.701 -3.488 0.652; H -0.418 -3.610 2.416; H 2.526 1.986 -0.610; H 3.937 1.260 -1.404; H 2.807 0.234 -0.471; H 3.745 0.039 -3.551; H 2.147 -0.469 -4.166; H 2.793 -1.186 -2.667; H 3.027 2.481 -3.537; H 1.517 2.965 -2.723; H 1.447 1.980 -4.204; H 0.612 3.155 -0.719; H -2.044 3.368 -0.386; H 1.654 2.060 1.530; H -2.654 2.461 2.089; H -0.366 1.630 3.256; H -2.185 -2.125 1.540; H -3.533 0.148 1.980; H -1.640 -2.279 -1.115; H -3.858 1.409 -0.397; H -2.692 -0.102 -2.299"}}}, "run_times": ["r²SCAN single point on a molecule, to choose its spin, in VASP (49 atoms): 74 s on 16 vCPUs (AMD EPYC).", "rev-vdW-DF2 relaxation of a crystal and its cell in VASP (196 atoms): 3,084 s on 16 vCPUs (AMD EPYC).", "rev-vdW-DF2 force constants of a crystal by finite differences in VASP, 19 runs (392 atoms): 1,922 to 3,711 s each on 32 vCPUs (AMD EPYC, Intel Xeon).", "phonons and free energies from the force constants, in Phonopy (196 atoms): 7 s on 4 vCPUs (Intel Xeon).", "single points on a crystal, up to r²SCAN+rVV10, in VASP (196 atoms): 717 s on 16 vCPUs (Intel Xeon).", "single points on a crystal, up to PBE0, in VASP (196 atoms): 3,719 s on 16 vCPUs (AMD EPYC).", "rev-vdW-DF2 single point on a molecule in its crystal's shape, in VASP (49 atoms): 152 s on 16 vCPUs (AMD EPYC).", "a search of a molecule's shapes, with the learned potential OrbMol-v2 (49 atoms): 246 s on 8 vCPUs (AMD EPYC).", "rev-vdW-DF2 relaxation of a molecule in VASP, 2 runs (49 atoms): 1,604 to 3,060 s each on 16 vCPUs (AMD EPYC, Intel Xeon).", "rev-vdW-DF2 force constants of a molecule by finite differences in VASP, 8 runs (49 atoms): 2,228 to 3,775 s each on 16 vCPUs (AMD EPYC, Intel Xeon).", "single points on a molecule, up to r²SCAN+rVV10, in VASP (49 atoms): 581 s on 16 vCPUs (AMD EPYC).", "single points on a molecule, up to PBE0, in VASP (49 atoms): 373 s on 16 vCPUs (AMD EPYC)."]}